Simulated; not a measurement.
{"formula": "Na2AsTe2", "space_group": "P2_12_12_1", "property": "Bader charges", "method": {"name": "r²SCAN+rVV10, with Bader's analysis of the density", "program": "our DFT code", "known_error": "In our tests on over 100 crystals, our DFT code's and VASP's mean charges of an element differed by 0.01 e in the median, and by about 0.3 e at most, in perchlorates, where our DFT code's match a calculation with all the electrons."}, "notes": ["Sites are numbered by element in the order of the structure's list, and are given only where an element's atoms differ by 0.05 e or more.", "A Bader charge is not an oxidation state: in a salt it's usually smaller, and in an alloy it also counts how the atoms share the space.", "Our own script averages the atoms' charges, and gives any maximum of the density on a bond between two like atoms of a non-metal or metalloid to those atoms.", "The values leave out spin–orbit coupling.", "The remaining notes are on the crystal's structure and ground state.", "The gap in r²SCAN+rVV10 is typically 20 to 30% too narrow, by our tests."], "values": {"mean_charges_e": {"Na": 0.85, "As": -0.04, "Te": -0.83}, "charges_of_unlike_sites_e": {"Te1": -0.81, "Te2": -0.84, "Te3": -0.79, "Te4": -0.87}, "mean_basin_volumes_Å3": {"Na": 10.5, "As": 26.1, "Te": 49.8}}, "structure": {"cell": {"a": 8.68, "b": 9.745, "c": 13.865}, "sites": [["Na", "4a", 0.0732, 0.1287, 0.3765], ["Na", "4a", 0.088, 0.638, 0.8708], ["Na", "4a", 0.1731, 0.561, 0.5619], ["Na", "4a", 0.2245, 0.7564, 0.3087], ["As", "4a", 0.1022, 0.9771, 0.0614], ["As", "4a", 0.2217, 0.8503, 0.6358], ["Te", "4a", 0.0123, 0.8445, 0.5005], ["Te", "4a", 0.0831, 0.4512, 0.2918], ["Te", "4a", 0.1028, 0.9592, 0.7888], ["Te", "4a", 0.2362, 0.2456, 0.5675]], "relaxed_in": "r²SCAN+rVV10", "starting_structure": "a measured one from the Crystallography Open Database"}, "ground_state": {"method": "r²SCAN+rVV10", "program": "our DFT code", "energy_above_hull_meV_per_atom": 0, "magnetic_order": "none"}, "run_times": {"this_property": ["Our DFT code, r²SCAN+rVV10 single point with Bader charges (40 atoms, 36 k-points): 45 s on 16 vCPUs (AMD EPYC)."]}}